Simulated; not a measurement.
{"formula": "BaSrMgSbP", "space_group": "Cmc2_1", "property": "Raman spectrum", "method": {"name": "harmonic modes at Γ, from force constants by displacements in r²SCAN+rVV10, and Born charges and Raman tensors by perturbation theory in r²SCAN, with Placzek's formula for a powder's areas at 532 nm and 300 K, off resonance", "program": "The DFT code, with our own scripts for the modes, their symmetries and their areas", "known_error": "In our tests on 40 insulators, half of 110 measured Raman lines were met within 1.4%, and nine in ten within 7%; the line of largest area was the one that is measured strongest in 8 of 10 crystals (whose spectra we took from memory), and no efficiency was set against a measured one."}, "notes": ["Strongest means of largest area. Widths aren't calculated, and a narrow line may stand taller.", "Only a few kinds of bond are examined in naming a mode's motion, so it may also stretch others.", "Stability away from Γ wasn't calculated.", "The values leave out spin–orbit coupling.", "The remaining notes are on the crystal's structure and ground state.", "Without spin–orbit coupling, a narrow gap in r²SCAN+rVV10 of a compound of Sb, Te, Hg or Tl can be too wide as well as too narrow."], "caution": "Some of these results are doubtful; see the notes after them.", "values": {"lines_allowed_by_symmetry": 27, "strongest_line_cm-1": 274, "strongest_line_percent_of_area": 23, "strongest_line_efficiency_1e-9_per_cm_per_sr": 880, "total_efficiency_1e-9_per_cm_per_sr": 3900, "lines": [{"frequency_cm-1": 46, "symmetry": "A1", "area_percent_of_strongest": null, "kinetic_energy_and_motion": "Ba 50%, Sb 36%"}, {"frequency_cm-1": 68, "symmetry": "A2", "area_percent_of_strongest": 22, "kinetic_energy_and_motion": "Ba 89%"}, {"frequency_cm-1": 76, "symmetry": "B1", "area_percent_of_strongest": 6, "kinetic_energy_and_motion": "Ba 60%, Sr 20%, Sb 19%"}, {"frequency_cm-1": 78, "symmetry": "B2", "area_percent_of_strongest": 5, "kinetic_energy_and_motion": "Ba 71%"}, {"frequency_cm-1": 85, "symmetry": "A1", "area_percent_of_strongest": 54, "kinetic_energy_and_motion": "Ba 64%, Sb 19%"}, {"frequency_cm-1": 87, "symmetry": "A1", "area_percent_of_strongest": 7, "kinetic_energy_and_motion": "Sr 60%, Ba 25%"}, {"frequency_cm-1": 103, "symmetry": "A2", "area_percent_of_strongest": 34, "kinetic_energy_and_motion": "Sb 91%"}, {"frequency_cm-1": 105, "symmetry": "B2", "area_percent_of_strongest": "<1", "kinetic_energy_and_motion": "Sb 53%, Ba 43%"}, {"frequency_cm-1": 108, "symmetry": "B2", "area_percent_of_strongest": 1, "kinetic_energy_and_motion": "Sb 56%, Ba 23%"}, {"frequency_cm-1": 114, "symmetry": "A2", "area_percent_of_strongest": 5, "kinetic_energy_and_motion": "Sr 98%"}, {"frequency_cm-1": 116, "symmetry": "A1", "area_percent_of_strongest": 6, "kinetic_energy_and_motion": "Sb 59%, Sr 24%, Ba 15%"}, {"frequency_cm-1": 123, "symmetry": "B2", "area_percent_of_strongest": 7, "kinetic_energy_and_motion": "Sr 73%"}, {"frequency_cm-1": 129, "symmetry": "B1", "area_percent_of_strongest": 17, "kinetic_energy_and_motion": "Sb 49%, Sr 30%"}, {"frequency_cm-1": 132, "symmetry": "A1", "area_percent_of_strongest": 26, "kinetic_energy_and_motion": "Sr 62%, Sb 35%"}, {"frequency_cm-1": 138, "symmetry": "B2", "area_percent_of_strongest": 6, "kinetic_energy_and_motion": "Sr 56%, Sb 20%"}, {"frequency_cm-1": 143, "symmetry": "A2", "area_percent_of_strongest": 9, "kinetic_energy_and_motion": "P 57%, Mg 41%"}, {"frequency_cm-1": 157, "symmetry": "B1", "area_percent_of_strongest": 14, "kinetic_energy_and_motion": "P 40%, Sr 27%, Mg 26%"}, {"frequency_cm-1": 163, "symmetry": "A1", "area_percent_of_strongest": 49, "kinetic_energy_and_motion": "P 70%, Mg 16%"}, {"frequency_cm-1": 174, "symmetry": "B2", "area_percent_of_strongest": 23, "kinetic_energy_and_motion": "P 62%, Mg 18%"}, {"frequency_cm-1": 185, "symmetry": "A1", "area_percent_of_strongest": 28, "kinetic_energy_and_motion": "Mg 85%"}, {"frequency_cm-1": 207, "symmetry": "B2", "area_percent_of_strongest": "<1", "kinetic_energy_and_motion": "Mg 46%, P 27%, Sr 20%"}, {"frequency_cm-1": 233, "symmetry": "A1", "area_percent_of_strongest": 8, "kinetic_energy_and_motion": "P 77%, Mg 19%"}, {"frequency_cm-1": 242, "symmetry": "B2", "area_percent_of_strongest": 1, "kinetic_energy_and_motion": "P 70%, Mg 26%"}, {"frequency_cm-1": 261, "symmetry": "B2", "area_percent_of_strongest": 4, "kinetic_energy_and_motion": "Mg 81%, P 17%"}, {"frequency_cm-1": 274, "symmetry": "A1", "area_percent_of_strongest": 100, "kinetic_energy_and_motion": "Mg 63%, P 31%"}, {"frequency_cm-1": 280, "symmetry": "A2", "area_percent_of_strongest": 2, "kinetic_energy_and_motion": "Mg 58%, P 41%; stretches Mg–P"}, {"frequency_cm-1": 281, "symmetry": "B1", "area_percent_of_strongest": 5, "kinetic_energy_and_motion": "Mg 57%, P 43%; stretches Mg–P"}], "optical_modes_by_where_symmetry_allows_them": {"Raman": "5A2", "Raman and infrared": "9A1 + 4B1 + 9B2"}, "mean_electronic_permittivity": 8.01}, "structure": {"cell": {"a": 4.579, "b": 17.342, "c": 8.055}, "sites": [["Ba", "4a", 0, 0.2185, 0], ["Sr", "4a", 0, 0.0365, 0.3668], ["Mg", "4a", 0, 0.4062, 0.2059], ["Sb", "4a", 0, 0.4329, 0.572], ["P", "4a", 0, 0.1592, 0.6277]], "relaxed_in": "r²SCAN+rVV10", "starting_structure": "a calculated one from the Open Quantum Materials Database"}, "ground_state": {"method": "r²SCAN+rVV10", "program": "dft", "energy_above_hull_meV_per_atom": 19, "magnetic_order": "none"}, "notes_on_the_results": {"notes": ["Its lines under 50 cm⁻¹ aren't counted among the strongest, in the shares or in the efficiencies. They lie close to the laser's own line, and their areas go nearly as the inverse square of an unsure frequency. As calculated, and in percent of the strongest line above 50 cm⁻¹, the area is 50 at 46 cm⁻¹.", "In the vibration at 274 cm⁻¹, with the largest move of an atom taken as 0.1 Å, the first-order changes of length include +0.08 Å for Mg–P (2.63 Å long), −0.06 Å for Mg–Sb (2.99 Å long), +0.06 Å for Sr–P (2.99 Å long) and −0.04 to −0.02 Å for Ba–P (3.17 to 3.29 Å long, and changing most at 3.29).", "With a least direct gap of only 1.10 eV in r²SCAN+rVV10, the Raman strengths are rough, and in our test a gap of 1.2 eV gave ZnO the wrong strongest line. They grow fast as a gap narrows, so any error in the gap shows in them, and a laser of 2.33 eV that is near the real gap, or above it, gives other strengths, by resonance.", "Polar modes are given at their transverse frequencies, with only the Raman area that is scattered within about 15 cm⁻¹ of those. Their longitudinal and oblique waves scatter at other frequencies, up to 316 cm⁻¹, and are left out of the lines, the total and the shares."]}, "run_times": {"this_property": ["r²SCAN+rVV10 finite-difference Γ-point phonons with their ground state (10 atoms, 80 k-points): 73 s on 16 vCPUs (AMD EPYC).", "r²SCAN DFPT permittivity and Born charges with their ground state (10 atoms, 80 k-points, 640-point k-mesh for the density and further k-points of its own for the field's response): 97 s on 16 vCPUs (AMD EPYC).", "r²SCAN DFPT Raman tensors and χ⁽²⁾ with their ground state (10 atoms, 75 k-points, 1,183-point k-mesh for the density and further k-points of its own for the field's response): 12 min on 16 vCPUs (Intel Xeon).", "Together these used 3.8 vCPU-hours."]}}